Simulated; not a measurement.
{"formula": "NaBa4F10", "space_group": "C2/m", "property": "orbital make-up of the electronic states", "method": {"name": "r²SCAN, with Löwdin's projections of the states", "program": "our DFT code", "known_error": "In our tests on 61 crystals, our DFT code and VASP agreed within 0.05 eV on a centre and 1 point on a share nine times in ten, but another choice of orbitals often changes a share by 10 to 60% of itself, and typically moves a centre by 0.1 eV, or by 0.3 for an early metal's d and 0.7 for a metal's p."}, "notes": ["Our DFT code projects the states on free atoms' orbitals, made orthogonal by Löwdin's method, and our own script averages over energy, so counts and shares are approximate.", "A shell's centre is the mean energy of the middle 80% of its filled states, over all its element's atoms, and its marks are the means around their 10% and 90% points. Its count includes its share of the bonds, so a formally empty shell has one too.", "What a shell has below the lowest energy that is counted, as in the 2s bands of N, O and F, is left out, so its count can be short.", "Energies are from the valence-band top, and states are counted down to −12 eV, or −17 for Ba 5p. A shell may have gaps between its marks, so its centre is a mean and needn't be a level. Weight in a distant band can pull a mark far out, and the centre too.", "The shares of the highest filled and the lowest empty state are means over any states that are degenerate with them. Those within 0.3 eV can differ, since a flatter band nearby can outweigh that state.", "The rest of the states lies in shells that aren't named, such as most elements' outer s, or in no orbital, as between the atoms. Most metals' empty p shells aren't projected on, so their neighbours' counts and shares take in part of that weight.", "The empty d shell of Ba is projected on for the shares, and not for the counts.", "The d shell of Ba is wide enough to take in part of the neighbours' states, so its weight in the filled states can be too high.", "These states are calculated without spin–orbit coupling, which would split Ba 5p.", "The remaining notes are on the crystal's structure and ground state.", "Where the moments lie on non-metals, the gap in r²SCAN can be far narrower than a hybrid functional's.", "r²SCAN can choose the wrong magnetic order, or give one to a crystal that really has none."], "caution": "The crystal's structure or ground state is in some doubt; see the notes after the results.", "values": {"filled_shells": {"Ba 5p": {"electrons_per_atom": 5.9, "centre_eV": -8.04, "lower_mark_eV": -8.2, "upper_mark_eV": -6.7}, "F 2p": {"electrons_per_atom": 5.8, "centre_eV": -0.7, "lower_mark_eV": -2.0, "upper_mark_eV": -0.1}}, "shares_within_0.3_eV_of_the_valence_band_top_percent": {"F 2p": 95, "Ba 5d": 1, "the rest": 4}, "shares_within_0.3_eV_of_the_conduction_band_bottom_percent": {"F 2p": 97, "Ba 5d": 1, "the rest": 3}, "shares_of_the_highest_filled_state_percent": {"F 2p": 96, "the rest": 4}, "shares_of_the_lowest_empty_state_percent": {"F 2p": 96, "Ba 5d": 2, "the rest": 2}, "other_spins_edge_below_the_valence_band_top_eV": 0.0, "other_spins_edge_above_the_conduction_band_bottom_eV": 5.82, "top_and_bottom_have_opposite_spins": false}, "structure": {"cell": {"a": 7.525, "b": 4.374, "c": 16.963, "beta": 96.85}, "sites": [["Na", "2a", 0, 0, 0], ["Ba", "4i", 0.1954, 0, 0.6067], ["Ba", "4i", 0.4138, 0, 0.1804], ["F", "4i", 0.0654, 0, 0.1301], ["F", "4i", 0.1529, 0, 0.447], ["F", "4i", 0.238, 0, 0.7653], ["F", "4i", 0.3757, 0, 0.0115], ["F", "4i", 0.4561, 0, 0.339]], "relaxed_in": "r²SCAN", "starting_structure": "a calculated one from the Alexandria database"}, "ground_state": {"method": "r²SCAN", "program": "our DFT code", "energy_above_hull_meV_per_atom": 12, "magnetic_order": "ferromagnetic", "kind_of_order_is_decided_in_this_method": false}, "notes_on_the_results": {"notes": ["The highest energy at which Ba 5p holds most of the states is −7.73 eV, and the next band begins 3.40 eV above that.", "The remaining notes are on the crystal's structure and ground state.", "The crystal's relaxation began in space group R-3m with 15 atoms in the primitive cell, and didn't keep that symmetry.", "The magnetic order is undecided, since an order that lay near or below parallel spins in rougher runs has no final run on this structure."]}, "run_times": {"this_property": ["Our DFT code, r²SCAN single point with density of states, 2 runs (30 atoms, 72 k-points, 416-point k-mesh for the density of states, spin-polarised): 1.8 to 3.8 min each on 16 vCPUs.", "Of these, the runs added for the analysis of the shells (methods run: r²SCAN) used 61 vCPU-minutes.", "Of these, the runs added for the analysis of the band edges (methods run: r²SCAN) used 29 vCPU-minutes.", "A calculation may also rest on runs that weren't added for it."]}}